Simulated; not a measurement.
{"formula": "Cu2GaAlS4", "space_group": "I-4", "property": "second-order optical susceptibility", "method": {"name": "r²SCAN perturbation theory to third order, for the electrons at low frequency with the ions held", "program": "The DFT code, with our own scripts for the figures over directions", "known_error": "In our tests on 17 crystals with gaps over 1.5 eV in r²SCAN, a main entry was typically 15% from the one measured with infrared light and at worst 3 times it, in NaNO₂, and small entries were far rougher."}, "notes": ["The response has local fields but no excitons, and keeps r²SCAN's own gap, which is about 1.7 eV on its k-mesh, though a mesh can miss the band edges.", "d is half of χ⁽²⁾, in Voigt's notation with x, y and z along a, b and c. Symmetry, and Kleinman's at low frequency, gives the entries that aren't listed, and all change sign in the inverted crystal.", "A powder's d is Kurtz and Perry's root mean square over orientations, which ignores phase matching. The largest d is a size, without its sign.", "Miller's ratio is the powder's d over the cube of the mean linear susceptibility.", "The remaining notes are on the crystal's structure and ground state.", "r²SCAN puts Cu's and Ag's filled d levels too high, so such a compound's gap is typically 0.6 to 1.1 eV too narrow, and can close."], "caution": "Some of these results are doubtful; see the notes after them.", "values": {"powder_d_pm_per_V": 2.89, "largest_d_with_pump_and_harmonic_polarised_alike_pm_per_V": 3.94, "light_polarised_for_that_d": "at θ = 55° from z and φ = −19° from x", "d_pm_per_V": {"d31": -2.72, "d14": 2.07}, "refractive_indices_for_light_polarised": {"across c": 2.586, "along c": 2.57}, "miller_ratio_pm_per_V": 0.016}, "structure": {"cell": {"a": 5.308, "c": 10.49}, "sites": [["Cu", "2a", 0, 0, 0], ["Cu", "2c", 0, 0.5, 0.25], ["Ga", "2b", 0, 0, 0.5], ["Al", "2d", 0, 0.5, 0.75], ["S", "8g", 0.2465, 0.252, 0.626]], "relaxed_in": "r²SCAN", "starting_structure": "a calculated one from the Materials Project"}, "ground_state": {"method": "r²SCAN", "program": "dft", "energy_above_hull_meV_per_atom": 1, "magnetic_order": "none"}, "notes_on_the_results": {"notes": ["The k-points, the basis and the real-space grids leave an error of up to about 17% of the largest entry of χ⁽²⁾. That is the program's own bound, whose part from the k-points was 2 to 25 times the true error in our tests. Where copper's 3d shell is filled, it lies too high in r²SCAN, which tends to make the gap far too narrow, so the electrons' response may be several times too large."]}, "run_times": {"this_property": ["r²SCAN DFPT Raman tensors and χ⁽²⁾ with their ground state, 2 runs (8 atoms, 6×6×6 k-mesh for the field's response in a reduced basis): 3.7 min (5×5×5 k-mesh) and 9.2 min (6×6×6 k-mesh) on 16 vCPUs."]}}